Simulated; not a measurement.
{"formula": "Ti8Pt7Al15", "space_group": "Imm2", "property": "relaxed structure and formation energy", "method": {"name": "r²SCAN", "program": "dft", "known_error": "On alloys and other crystals with few anions or none in our tests, it missed measured formation enthalpies by 0.05 eV per atom and volumes by 1.5% on average. Its competing phases and elements may have used any of our builds. Put on one zero, their energies agreed within 0.13 meV per atom in nine of ten, but about one magnetic run in fifty ended in another state."}, "notes": ["A learned potential took the relaxation's first steps, and DFT finished it. No distortion of lower symmetry was looked for, except any that an order of spins or orbitals brings, so the crystal may be unstable against one.", "The values with spin–orbit coupling rest on a further run, with no atom moved and the spins started along c. All the others leave it out.", "The hull is built from a list of measured and predicted phases of these elements, in the same method. Most of those were relaxed by a learned potential and then loosely by DFT, which in a few left the potential's cell as it was.", "In our tests the cohesive energies of 22 transition metals missed by 0.4 eV per atom on average, and a compound carries its elements' errors in proportion.", "A label such as Ti1 counts that element's sites, in the structure's order.", "The formation energy is relative to ω-Ti (lower in r²SCAN than its usual form), fcc Pt and fcc Al.", "Our list of phases has no other structure of this formula, so none was compared.", "r²SCAN can give a metal moments that are too large, or that the real one lacks, and can choose the wrong order."], "caution": "Some of these results are doubtful; see the notes after them.", "structure": {"cell": {"a": 8.658, "b": 8.695, "c": 12.266}, "sites": [["Ti", "2a", 0, 0, 0], ["Ti", "2a", 0, 0, 0.4251], ["Ti", "4c", 0.2419, 0, 0.5904], ["Ti", "8e", 0.2094, 0.215, 0.2096], ["Pt", "2a", 0, 0, 0.7139], ["Pt", "2b", 0, 0.5, 0.2137], ["Pt", "2b", 0, 0.5, 0.712], ["Pt", "8e", 0.2497, 0.2474, 0.9606], ["Al", "2a", 0, 0, 0.2133], ["Al", "4c", 0.2466, 0, 0.8346], ["Al", "4c", 0.3031, 0, 0.0595], ["Al", "4c", 0.3045, 0, 0.365], ["Al", "4d", 0, 0.2455, 0.5882], ["Al", "4d", 0, 0.2437, 0.8323], ["Al", "4d", 0, 0.3139, 0.0539], ["Al", "4d", 0, 0.3044, 0.3638]], "relaxed_in": "r²SCAN", "before_relaxation": {"source": "a guess, made by putting other elements into another crystal's structure, and relaxing or resizing it with learned potentials", "space_group": "Imm2", "cell": {"a": 8.66, "b": 8.684, "c": 12.298}, "sites": [["Ti", "2a", 0, 0, 0], ["Ti", "2a", 0, 0, 0.4205], ["Ti", "4c", 0.2412, 0, 0.5952], ["Ti", "8e", 0.2126, 0.2111, 0.2169], ["Pt", "2a", 0, 0, 0.7188], ["Pt", "2b", 0, 0.5, 0.2168], ["Pt", "2b", 0, 0.5, 0.715], ["Pt", "8e", 0.2499, 0.2482, 0.9641], ["Al", "2a", 0, 0, 0.21], ["Al", "4c", 0.2465, 0, 0.8376], ["Al", "4c", 0.3031, 0, 0.0629], ["Al", "4c", 0.3086, 0, 0.3703], ["Al", "4d", 0, 0.2429, 0.5922], ["Al", "4d", 0, 0.2433, 0.8379], ["Al", "4d", 0, 0.3055, 0.063], ["Al", "4d", 0, 0.3056, 0.3673]]}}, "values": {"formation_energy_eV_per_atom": -0.881, "energy_above_hull_meV_per_atom": 0, "cohesive_energy_eV_per_atom": 5.25, "band_gap_eV": 0.0, "states_at_fermi_level_per_eV_per_atom": 0.13, "unenhanced_sommerfeld_coefficient_mJ_per_K2_per_mol_of_atoms": 0.31, "density_g_per_cm3": 7.74, "volume_Å3_per_atom": 15.39, "magnetic_order": "ferrimagnetic", "kind_of_order_is_decided_in_this_method": false, "net_moment_μB_per_formula_unit": 0.92, "formation_energy_with_spin_orbit_eV_per_atom": -0.878, "band_gap_with_spin_orbit_eV": 0.0, "states_at_fermi_level_with_spin_orbit_per_eV_per_atom": 0.14, "dimensions_of_bonding": 3, "is_polar": true, "nearest_neighbours_Å": {"Pt–Al": 2.51, "Ti–Pt": 2.58, "Ti–Al": 2.6}, "neighbours": {"Ti1": "9 Al at 2.62 to 2.95 Å and 4 Pt at 3.09 Å", "Ti2": "7 Al at 2.60 to 2.93 Å, 2 Ti at 2.91 Å and 4 Pt at 3.12 Å", "Ti3": "4 Pt (1 at 2.58, 1 at 2.70 and 2 at 2.71 Å), 6 Al at 2.80 to 3.00 Å and 3 Ti at 2.91 Å", "Ti4": "8 Al at 2.60 to 2.95 Å, 1 Ti at 2.91 Å and 4 Pt at 3.07 to 3.13 Å", "Pt1": "6 Al (2 at 2.57, 2 at 2.60 and 2 at 2.63 Å) and 2 Ti at 2.58 Å", "Pt2": "6 Al (2 at 2.51, 2 at 2.54 and 2 at 2.65 Å) and 6 Ti (2 at 2.70 and 4 at 3.07 Å)", "Pt3": "8 Al (4 at 2.53, 2 at 2.67 and 2 at 2.68 Å) and 4 Ti at 3.13 Å", "Pt4": "7 Al at 2.51 to 2.67 Å and 5 Ti (1 at 2.71, 2 at 3.09 and 2 at 3.12 Å)", "Al1": "6 Ti (5 at 2.60 and 1 at 2.62 Å) [octahedron]", "Al2": "4 Pt (1 at 2.60 and 3 at 2.65 Å), 5 Al (3 at 2.80 and 2 at 3.01 Å) and 4 Ti (2 at 2.94, 1 at 2.95 and 1 at 3.00 Å)", "Al3 and Al8": "3 Pt at 2.51 to 2.53 Å, 3 Ti at 2.72 to 2.75 Å and 3 Al at 2.80 to 2.82 Å", "Al4": "3 Pt at 2.53 Å, 4 Ti (1 at 2.74, 2 at 2.79 and 1 at 2.82 Å) and 2 Al at 2.83 Å", "Al5": "4 Pt (1 at 2.63, 2 at 2.67 and 1 at 2.68 Å), 4 Al (1 at 2.80, 2 at 2.82 and 1 at 2.99 Å) and 5 Ti (1 at 2.93, 2 at 2.94 and 2 at 2.99 Å)", "Al6": "4 Pt (1 at 2.57 and 3 at 2.67 Å), 6 Al at 2.79 to 3.01 Å and 3 Ti at 2.95 Å", "Al7": "3 Pt (2 at 2.51 and 1 at 2.54 Å), 5 Ti (2 at 2.77, 2 at 2.80 and 1 at 2.81 Å) and 5 Al (1 at 2.79 and 4 at 3.24 to 3.36 Å)"}, "lowest_mixture_of_other_formulas": [{"formula": "Ti6Pt7Al16", "space_group": "Fm-3m", "share_of_atoms": 0.527, "formation_energy_eV_per_atom": -0.879, "structure_is_from": "the Materials Project"}, {"formula": "Ti2PtAl3", "space_group": "P6_3/mmc", "share_of_atoms": 0.309, "formation_energy_eV_per_atom": -0.762, "structure_is_from": "Alexandria"}, {"formula": "TiPtAl", "space_group": "P-62c", "share_of_atoms": 0.164, "formation_energy_eV_per_atom": -0.994, "structure_is_by_analogy": true}], "energy_above_that_mixture_meV_per_atom": -19}, "notes_on_the_results": {"notes": ["The states at the Fermi level are averaged over about 0.1 eV. Its bands overlap so little that this average may be what gives it most of them, so they and the Sommerfeld coefficient are only rough.", "The magnetic order is undecided, since the lowest states are too close to rank with confidence.", "In its magnetic order, a distortion shifts atoms by up to 0.02 Å, which is averaged out in the structure that is given.", "It has no gap, as the valence and conduction bands overlap, by at least 0.13 eV.", "With spin–orbit coupling it has no gap, as the valence and conduction bands, of both spins together, overlap by at least 0.13 eV. Without it there is none, as they overlap by at least 0.13 eV. The two overlaps come from different k-points, so a change in them needn't all be the coupling's."]}, "run_times": {"relaxation_and_ground_state": ["The learned potential PET-MAD, first guess at the structure, which DFT may not use (30 atoms): 12 s on 4 vCPUs (AMD EPYC).", "r²SCAN single point (30 atoms, 3×3×3 k-mesh, spin-polarised): 68 s on 4 vCPUs (Intel Xeon).", "r²SCAN single point, 58 runs: from 25 s (30 atoms, 72 k-points, light settings) to 4.5 min (30 atoms, 72 k-points, spin-polarised, light settings) on 16 vCPUs (Intel Xeon), summing to 92 min.", "r²SCAN relaxation, 3 runs (spin-polarised): from 2.2 min (30 atoms, 108 k-points, 5 steps) to 5.2 min (60 atoms, 54 k-points, 5 steps) on 16 vCPUs (Intel Xeon), summing to 9.8 min.", "r²SCAN single point, 8 runs (30 atoms, 72 k-points, spin-polarised, light settings): 95 s to 21 min each on 16 vCPUs (Intel Xeon), summing to 73 min.", "r²SCAN single point with band energies, 3 runs (30 atoms, 192 k-points, spin-polarised): from 2.9 min (bands at 19 k-points) to 4.2 min (bands at 150 k-points) on 16 vCPUs (Intel Xeon), summing to 10 min.", "r²SCAN single point with density of states (30 atoms, 48 k-points, 384-point k-mesh for the density of states, spin-polarised): 3.3 min on 16 vCPUs (Intel Xeon).", "r²SCAN+SOC single point with density of states (30 atoms, 48 k-points, 384-point k-mesh for the density of states): 7.4 min on 16 vCPUs (Intel Xeon).", "r²SCAN+SOC single point with band energies (30 atoms, 48 k-points, bands at 19 k-points): 3.4 min on 16 vCPUs (Intel Xeon).", "Together these used 53 vCPU-hours."]}}